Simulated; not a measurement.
{"formula": "C12H14Cl2", "space_group": "P2_1/c", "property": "electric field gradients and quadrupole couplings", "method": {"name": "r²SCAN+rVV10", "program": "dft", "known_error": "In our tests on 74 crystals, 83 quadrupole couplings of various elements lay typically 10% from the measured ones, and within 25% four times in five, though small ones can be far off."}, "notes": ["The gradients are for atoms at rest. Vzz is the tensor's principal value of largest size. A coupling is the size of eQVzz/h, for the isotope's tabulated quadrupole moment Q (Stone, IAEA, INDC(NDS)-0833, 2021). A site's number counts its element's sites in the structure's order.", "Our tests had no ²H. Where water or a CH₃, NH₃ or NH₄ group turns, a measured coupling is an average, and can be far smaller.", "The remaining notes are on the crystal's structure and ground state.", "In a crystal of molecules, the gap in r²SCAN+rVV10 was typically 35 to 45% narrower than by G₀W₀ in our tests."], "caution": "Some of these results are doubtful; see the notes after them.", "structure": {"cell": {"a": 3.866, "b": 12.206, "c": 11.022, "beta": 100.57}, "sites": [["C", "4e", 0.0188, 0.0531, 0.0179], ["C", "4e", 0.2254, 0.0878, 0.1325], ["C", "4e", 0.278, 0.1918, 0.1731], ["C", "4e", 0.4206, 0.0107, 0.2277], ["C", "4e", 0.403, 0.5846, 0.1642], ["C", "4e", 0.5045, 0.2044, 0.2971], ["H", "4e", 0.1164, 0.6166, 0.5418], ["H", "4e", 0.1189, 0.5725, 0.145], ["H", "4e", 0.2413, 0.549, 0.7571], ["H", "4e", 0.2629, 0.7539, 0.2085], ["H", "4e", 0.3657, 0.2469, 0.3617], ["H", "4e", 0.3862, 0.0366, 0.8115], ["H", "4e", 0.5018, 0.0649, 0.4205], ["Cl", "4e", 0.1015, 0.1944, 0.5911]], "relaxed_in": "r²SCAN+rVV10", "starting_structure": "a measured one from the Crystallography Open Database"}, "values": {"sites": {"C1": {"Vzz_1e21_V_per_m2": 2.6, "asymmetry": 0.39}, "C2": {"Vzz_1e21_V_per_m2": 2.3, "asymmetry": 0.33}, "C3": {"Vzz_1e21_V_per_m2": -3.28, "asymmetry": 0.98}, "C4": {"Vzz_1e21_V_per_m2": 0.87, "asymmetry": 0.65}, "C5": {"Vzz_1e21_V_per_m2": 0.99, "asymmetry": 0.89}, "C6": {"Vzz_1e21_V_per_m2": 0.9, "asymmetry": 0.4}, "H1": {"Vzz_1e21_V_per_m2": 2.84, "asymmetry": 0.07, "isotope": "2H", "quadrupole_coupling_size_MHz": 0.197, "highest_NQR_line_MHz": 0.151}, "H2": {"Vzz_1e21_V_per_m2": 2.83, "asymmetry": 0.02, "isotope": "2H", "quadrupole_coupling_size_MHz": 0.195, "highest_NQR_line_MHz": 0.147}, "H3": {"Vzz_1e21_V_per_m2": 2.71, "asymmetry": 0.02, "isotope": "2H", "quadrupole_coupling_size_MHz": 0.187, "highest_NQR_line_MHz": 0.142}, "H4": {"Vzz_1e21_V_per_m2": 2.74, "asymmetry": 0.02, "isotope": "2H", "quadrupole_coupling_size_MHz": 0.19, "highest_NQR_line_MHz": 0.143}, "H5": {"Vzz_1e21_V_per_m2": 2.69, "asymmetry": 0.02, "isotope": "2H", "quadrupole_coupling_size_MHz": 0.186, "highest_NQR_line_MHz": 0.14}, "H6": {"Vzz_1e21_V_per_m2": 2.73, "asymmetry": 0.03, "isotope": "2H", "quadrupole_coupling_size_MHz": 0.189, "highest_NQR_line_MHz": 0.143}, "H7": {"Vzz_1e21_V_per_m2": 2.79, "asymmetry": 0.01, "isotope": "2H", "quadrupole_coupling_size_MHz": 0.193, "highest_NQR_line_MHz": 0.145}, "Cl": {"Vzz_1e21_V_per_m2": 33.1, "asymmetry": 0.15, "Vzz_axis": "towards a neighbouring C", "isotope": "35Cl", "quadrupole_coupling_size_MHz": 65.4, "highest_NQR_line_MHz": 32.8}}}, "ground_state": {"method": "r²SCAN+rVV10", "program": "dft", "energy_above_hull_meV_per_atom": 140, "magnetic_order": "none"}, "notes_on_the_results": {"notes": ["By Löwdin's projections, Cl's p orbital along the axis of Vzz holds 1.29 electrons, and the two across it 1.93 each on average. These counts move charge from anions to cations, so they compare only between sites with like neighbours, and to about 0.03 electron. In our tests such counts followed large changes of a gradient, but not always those of about 10%.", "Where the asymmetry is near 1, Vzz's sign and axis say little.", "The remaining notes are on the crystal's structure and ground state.", "Its volume ends 10% smaller and its cell's a ends 7% shorter than in the measured structure from which it began. The calculation leaves out thermal and zero-point expansion."]}, "run_times": {"this_property": ["r²SCAN+rVV10 single point with electric field gradients (56 atoms, 90 k-points): 16 s on 16 vCPUs (AMD EPYC).", "r²SCAN+rVV10 single point (56 atoms, 90 k-points): 24 s on 16 vCPUs (AMD EPYC).", "Together these used 11 vCPU-minutes."]}}